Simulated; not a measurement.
{"formula": "Bi12SiO20", "space_group": "I23", "property": "relaxed structure and ground state", "method": {"name": "HSEsol", "program": "dft", "in_general": "The crystal is relaxed with density functional theory in a plane-wave PAW code, using HSEsol, a hybrid of PBEsol with a quarter of exact exchange at short range, with spin. DFT starts from a learned potential's guess (PET-MAD or PET-OMat) where that lies near the starting structure, and from the starting structure too where the guess goes far. A few collinear magnetic orders are tried wherever a moment survives, and the relaxation keeps the starting symmetry unless such an order lowers it. All this is at 0 K, for perfectly ordered crystals, without zero-point energy, spin–orbit coupling, a Hubbard U or long-range dispersion forces. Here r²SCAN relaxes each crystal first and searches its magnetic orders. HSEsol then relaxes it again on a coarser k-mesh, and its energy is corrected to the usual mesh by the change that r²SCAN shows between the two. In HSE06, where we tested it, that leaves an error of about 2 meV per atom in an insulator, and up to 20 in a metal. Where both functionals give a crystal no moments and a gap of over 0.15 eV, and r²SCAN shows that the coarser mesh displaces its structure, that is corrected in the same way.", "caveats": ["Spin–orbit coupling, which is left out, may narrow this gap. In our tests on 266 insulators with bismuth, pooled over methods from PBE and r²SCAN to hybrids and G₀W₀, it took 0.45 eV off the gap in the median, and up to 1.7.", "HSEsol keeps HSE06's screening length, which HSE06's authors chose partly by its agreement with 13 solids' measured band gaps, and this crystal may have been among them."]}, "values": {"volume_Å3_per_atom": 15.29, "density_g_per_cm3": 9.4, "formation_energy_eV_per_atom": -1.357, "band_gap_eV": 3.58, "least_direct_gap_eV": 3.91, "magnetic_order": "none"}, "structure": {"cell": {"a": 10.03}, "sites": [["Bi", "24f", 0.0163, 0.175, 0.3182], ["Si", "2a", 0, 0, 0], ["O", "8c", 0.1964, 0.1964, 0.1964], ["O", "8c", 0.4054, 0.4054, 0.4054], ["O", "24f", 0.0136, 0.3662, 0.7497]], "relaxed_in": "HSEsol", "starting_structure": "a measured one from the Crystallography Open Database", "before_relaxation": {"space_group": "I23", "cell": {"a": 10.104}, "sites": [["Bi", "24f", 0.0159, 0.1757, 0.3173], ["Si", "2a", 0, 0, 0], ["O", "8c", 0.1965, 0.1965, 0.1965], ["O", "8c", 0.406, 0.406, 0.406], ["O", "24f", 0.0147, 0.3655, 0.7528]]}}, "measured": ["Measured at an unlisted temperature: a = 10.104 Å (Appl. Phys. A 74, S1016, 2002; COD 1533225). The relaxed volume is 2.2% smaller. In the measured cell, the relaxed fractional coordinates put every atom within 0.04 Å of its measured place."], "notes_on_the_results": {"notes": ["Relaxed Bi₁₂SiO₂₀: space group I23, 33 atoms in the primitive cell, 15.29 Å³ per atom, 9.40 g/cm³", "Neighbours: Bi has 5 O (3 at 2.06 to 2.19 and 2 at 2.58 to 2.63 Å) [1 more O at 3.05 Å]. Si has 4 O at 1.64 Å [SiO₄ tetrahedron]. O1 has 3 Bi at 2.19 Å. O2 has 1 Si at 1.64 Å and 3 Bi at 2.63 Å. O3 has 3 Bi (1 at 2.06, 1 at 2.19 and 1 at 2.58 Å, the nearest two 120° apart). The shortest Bi–Bi distance is 3.53 Å and Bi–Si 3.65 Å.", "Formation energy: −1.357 eV per atom, from rhombohedral Bi (space group R-3m), Si (space group Fd-3m) and O₂ molecules.", "Magnetism: no moments.", "r²SCAN had relaxed the crystal to 15.83 Å³ per atom.", "Band gap (HSEsol): 3.58 eV, indirect, from Γ to H. The least direct gap is 3.91 eV, at a point near k = (0.6, 0, 0). Spin–orbit coupling, which is left out, may narrow this gap. In our tests on 266 insulators with bismuth, pooled over methods from PBE and r²SCAN to hybrids and G₀W₀, it took 0.45 eV off the gap in the median, and up to 1.7. On this structure r²SCAN's gap is 2.99 eV, and its least direct gap is 3.30 eV. Here k is in the reciprocal axes of the conventional cell."]}, "run_times": {"this_calculation": ["The learned potential PET-MAD, first guess at the structure, which DFT may not use (33 atoms): 16 s on 4 vCPUs (AMD EPYC).", "r²SCAN single point, 2 runs (33 atoms, 3×3×3 k-mesh): 15 s and 86 s (spin-polarised) on 4 vCPUs.", "r²SCAN single point (33 atoms, 5×5×5 k-mesh): 7 s on 16 vCPUs (AMD EPYC).", "r²SCAN relaxation, 2 runs (33 atoms): 25 s (5×5×5 k-mesh, 2 steps) and 33 s (3×3×3 k-mesh, 8 steps) on 16 vCPUs (AMD EPYC).", "HSEsol relaxation (33 atoms, 3×3×3 k-mesh, 7 steps): 24 min on 16 vCPUs (Intel Xeon).", "r²SCAN single point with band energies, 2 runs (33 atoms, 3×3×3 k-mesh): 28 s (bands at 37 k-points) and 34 s (bands at 25 k-points) on 16 vCPUs.", "r²SCAN single point with band energies (33 atoms, 3×3×3 k-mesh, bands at 9 k-points): 45 s on 4 vCPUs (Intel Xeon).", "HSEsol single point with band energies (33 atoms, 3×3×3 k-mesh, bands at 2 k-points): 86 s on 16 vCPUs (AMD EPYC).", "Together these used 7.5 vCPU-hours."]}}